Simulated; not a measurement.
{"material": "amorphous Zn₇₅Sn₂₀In₅ oxide", "nominal_atomic_percent": {"In": 2.25, "O": 55.06, "Sn": 8.99, "Zn": 33.71}, "how_its_cells_were_made": "The learned potential PET-MAD-S 1.6 cooled 6 melts of about 99 atoms (starting temperature 3200 to 3600 K) at 71 to 230 K/ps, with its pressure corrected to DFT's, to 45% of their starting temperature, and then to 300 K in a few ps. VASP, in r²SCAN+rVV10 without spin, then relaxed each glass's atoms and volume at 0 K. Springs kept the hot anions from pairing. So fast a quench leaves more disorder than a real glass has, and the composition may really crystallise or unmix.", "cell": "Number 3 of 6. One cell's values scatter about the glass's.", "atoms_in_the_cell": {"In": 2, "O": 54, "Sn": 9, "Zn": 33}, "structure": {"method": "A learned potential's quench, last relaxed in r²SCAN+rVV10 by our DFT code.", "cubic_cell_side_angstrom": 10.572, "positions_angstrom": {"In": [[0.97, 5.68, 7.28], [6.07, 7.18, 8.87]], "O": [[0.86, 2.64, 4.67], [10.39, 1.48, 8.78], [3.76, 10.04, 1.89], [0.57, 10.53, 6.02], [4.36, 6.23, 8.33], [2.49, 4.55, 6.33], [10.42, 3.82, 6.99], [2.45, 7.12, 6.69], [4.73, 3.2, 8.92], [6.52, 0.04, 1.81], [1.13, 4.95, 1.82], [3.52, 4.36, 3.57], [6.0, 1.4, 7.15], [7.78, 3.83, 8.46], [8.41, 5.06, 5.66], [5.09, 0.43, 9.86], [2.34, 1.85, 8.18], [2.98, 9.51, 5.1], [7.24, 6.23, 10.49], [1.79, 9.15, 8.04], [1.42, 2.54, 0.86], [9.51, 1.06, 1.39], [10.29, 7.53, 6.53], [7.84, 7.56, 4.42], [5.57, 4.51, 6.05], [5.92, 10.09, 4.42], [3.41, 1.87, 5.63], [8.68, 10.38, 4.03], [5.21, 9.05, 7.59], [2.98, 7.2, 2.73], [1.16, 10.35, 0.01], [3.92, 2.07, 1.59], [5.97, 8.03, 1.98], [0.63, 8.18, 3.99], [4.13, 8.15, 10.19], [9.64, 4.01, 0.16], [8.93, 3.4, 3.16], [4.2, 5.27, 0.77], [1.79, 4.65, 9.27], [6.82, 8.89, 9.85], [7.4, 6.84, 7.3], [1.41, 0.15, 2.97], [10.09, 6.17, 8.82], [9.6, 8.88, 9.54], [8.88, 8.74, 1.88], [8.09, 9.93, 7.23], [6.71, 3.14, 0.96], [7.87, 0.94, 9.66], [5.99, 2.29, 3.93], [4.98, 7.06, 5.22], [0.23, 5.39, 4.53], [6.25, 5.39, 3.3], [8.57, 2.05, 5.94], [1.27, 7.2, 0.36]], "Sn": [[6.75, 6.08, 5.27], [9.7, 0.22, 10.18], [5.29, 9.44, 0.62], [6.55, 10.46, 8.43], [7.31, 9.12, 3.2], [2.32, 0.81, 1.3], [0.41, 5.45, 10.53], [9.65, 3.59, 5.01], [1.35, 8.62, 5.95]], "Zn": [[2.65, 9.01, 3.24], [1.96, 0.87, 4.76], [5.08, 0.87, 2.96], [6.14, 3.48, 7.58], [7.0, 3.6, 2.91], [1.13, 6.51, 2.98], [3.77, 4.78, 9.45], [1.21, 0.37, 7.87], [1.0, 8.55, 9.68], [4.54, 3.24, 4.82], [6.82, 1.17, 5.3], [7.77, 4.29, 10.36], [1.24, 2.75, 9.5], [3.97, 5.78, 6.47], [5.98, 6.09, 1.45], [3.5, 8.2, 8.24], [10.24, 3.03, 1.78], [1.86, 4.35, 4.42], [9.22, 0.15, 5.83], [9.65, 7.0, 4.71], [10.14, 10.04, 2.79], [7.62, 1.45, 1.08], [4.34, 6.15, 3.56], [5.14, 2.31, 0.01], [9.01, 2.47, 7.86], [1.72, 2.81, 6.57], [8.68, 5.34, 7.67], [4.11, 1.74, 7.53], [8.32, 7.92, 0.27], [3.0, 3.93, 1.71], [8.9, 8.24, 7.68], [4.85, 9.04, 5.65], [3.18, 6.97, 0.81]]}}, "density": {"method": "The volume that VASP's r²SCAN+rVV10 gave after the learned potential's quench.", "known_error": "It was 4% from the measured density (root mean square) in 45 oxide glasses and dense films.", "g_per_cm3": 6.07}, "thermal_conductivity": {"method": "Calculated by the harmonic theory of Allen and Feldman, in r²SCAN+rVV10 without spin, by our plane-wave PAW DFT code. That relaxed the cell's atoms again at its volume, to 0.003 eV/Å, and found its force constants by perturbation theory, at 500 eV and Γ. They were interpolated to 4×4×4 wavevectors, with the long-ranged forces of the Born charges. A mode's diffusivity sums its couplings to the others by the heat flux, and we gave that sum's delta function a Gaussian's standard deviation of 0.99 meV, which is four spacings of the lower half of the modes. The modes have Bose–Einstein statistics, and the structure is frozen at every temperature. Anharmonicity, the long free paths of sound waves, any electrons' heat and a film's interfaces are left out.", "known_error": "It usually reads low, and it failed its check on films. For about 55 bulk oxide glasses at room temperature, it gave a median 0.8 of the measured value, and 0.65 to 1.1 for eight in ten. About a quarter of those were measured as diffusivities, which we multiplied by our own heat capacities. For 19 oxide and nitride films the median was 0.8 too, but that range was 0.5 to 1.6, and it predicted the changes between one laboratory's films no better than assuming none. In–Zn and In–Ga–Zn oxides read 0.45 to 0.75, and no oxide of Hf or Zr could be checked. Other temperatures are nearly unchecked, and the cold values can be much lower still, as Si₃N₄'s was at 100 K.", "at_300_k_w_per_m_k": 0.825, "along_x_y_and_z_at_300_k_w_per_m_k": [0.881, 0.832, 0.761], "by_temperature_w_per_m_k": {"100 K": 0.479, "150 K": 0.621, "200 K": 0.716, "250 K": 0.78, "300 K": 0.825, "400 K": 0.878, "500 K": 0.907, "600 K": 0.923}}, "dielectric_response": {"method": "Perturbation theory in r²SCAN+rVV10 by our DFT code, on a shifted 2×2×2 mesh, with the ions' part from the harmonic modes at Γ. One soft mode can dominate that part in a cell.", "known_error": "These weren't themselves checked against measurements. In 356 oxide cells both constants were a median 2% above those of a method in VASP, whose static constant erred by about 25% against measured oxides. That one was 1.6 to 1.8 times too high for five of nine films with much La or Zr, and only 0.4 to 0.6 of the four highest measured constants, those of Nb₂O₅, SrTa₂O₆, LaLuO₃ and a bismuth borate.", "electronic_dielectric_constant": 4.29, "static_dielectric_constant": 13.6, "mean_born_charges_e": {"In": 3.17, "O": -2.08, "Sn": 3.88, "Zn": 2.15}}, "notes_on_the_results": {"remarks": ["1 of the 6 melts showed Bragg peaks at first, and ended amorphous only when cooled again, faster."]}, "run_times": ["r²SCAN+rVV10 relaxation, perturbation theory with a field and Allen–Feldman sums in our DFT code (98 atoms): 600 s on 16 vCPUs (AMD EPYC)."]}